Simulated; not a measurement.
{"formula": "ZrIrGe", "space_group": "Pnma", "property": "plasma frequency and Fermi velocity", "method": {"name": "r²SCAN", "program": "The DFT code and BoltzTraP2 26.3.1", "known_error": "In our tests on 28 metals, its plasma frequencies missed the measured ones by 13% in the median and were mostly too high, most of all in the magnets Fe and FeSn, at 1.7 and 2.6 times the measured."}, "notes": ["BoltzTraP2 interpolated the bands from 450 irreducible k-points. The sums over the Fermi surface are at 300 K, without spin–orbit coupling. The plasma frequency is Drude's, unscreened. All electrons are taken to have one mean free path λ, which isn't calculated. Correlations that make electrons heavier are left out."], "caution": "The crystal's structure or ground state is in some doubt; see the notes after the results.", "structure": {"cell": {"a": 6.605, "b": 4.043, "c": 7.538}, "sites": [["Zr", "4c", 0.0197, 0.25, 0.1877], ["Ir", "4c", 0.1503, 0.25, 0.5651], ["Ge", "4c", 0.2702, 0.25, 0.8829]], "relaxed_in": "r²SCAN", "starting_structure": "a calculated one from the Materials Project"}, "values": {"plasma_frequency_eV": 2.94, "rms_fermi_velocity_1e5_m_per_s": 3.08, "resistivity_times_mean_free_path_1e-16_ohm_m2": 18.5, "lowest_plasma_frequency_eV": 2.58, "highest_plasma_frequency_eV": 3.43, "resistivity_times_mean_free_path_along_best_axis_1e-16_ohm_m2": 14.9, "resistivity_times_mean_free_path_along_worst_axis_1e-16_ohm_m2": 24.2}, "ground_state": {"method": "r²SCAN", "program": "dft", "energy_above_hull_meV_per_atom": 0, "magnetic_order": "none"}, "notes_on_the_results": {"notes": ["The plasma frequency is 3.43 eV along c, 2.73 along b and 2.58 along a, with a root mean square of 2.94.", "The resistivity times λ is 14.9 × 10⁻¹⁶ Ω m² along c, 18.8 along b and 24.2 along a, with a harmonic mean of 18.5.", "The remaining notes are on the crystal's structure and ground state.", "Learned potentials relaxed some other structures of this formula and put them higher, and DFT didn't calculate them, so one may still be lower."]}, "run_times": {"this_property": ["r²SCAN single point with band energies, 5 runs (12 atoms, 224 k-points): from 10 s (bands at 78 k-points) to 22 s (bands at 450 k-points) on 16 vCPUs (AMD EPYC), summing to 78 s.", "BoltzTraP2, band interpolation and Boltzmann transport, 3 runs (12 atoms, 4 bands): from 3 s (78 irreducible k-points) to 4 s (450 irreducible k-points) on 4 vCPUs (AMD EPYC), summing to 10 s.", "Together these used 21 vCPU-minutes."]}}